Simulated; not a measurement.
{"material": "InAs/Cd₀.₃₇₅Mg₀.₆₂₅Se on GaAs₀.₁₈₇₅Sb₀.₈₁₂₅(110)", "family": "junctions between semiconductors of different families", "design": {"substrate": "GaAs0.1875Sb0.8125", "face": "110", "first": "InAs", "second": "Cd0.375Mg0.625Se"}, "junction": "InAs/Cd₀.₃₇₅Mg₀.₆₂₅Se on GaAs₀.₁₈₇₅Sb₀.₈₁₂₅(110)", "substrate": "GaAs0.1875Sb0.8125", "face": "110", "method": "VASP. Each layer is strained to the substrate's lattice and relaxed in r²SCAN+rVV10. Its band edges are HSE06's, plus the shift that spin–orbit coupling gives the valence edge in r²SCAN. A superlattice of the two, relaxed in r²SCAN, lines them up. An alloy's conduction edge is the centre of its lowest unfolded valley. Its valence edge comes from the centre of its cell's three top levels, split again by the standard three-band formula, with its parents' calculated splitting under this strain and the cell's own strength of spin–orbit coupling.", "check_against_measurements": {"summary": "Against 14 measured junctions between families, the barrier for holes missed by 0.38 eV on average and by up to 0.75. Ten have germanium or its tin alloy as one side, six of them from one laboratory, and all ten steps came out too large in size. Only two join a III–V to a II–VI, and both came out about 0.2 eV too small. The other two, with silicon and copper chloride, came out 0.6 eV too small, and silicon-rich layers were left out of these rules after that was seen. Ten were measured on (001), where the offset depends on the interface's make-up, and all were calculated on (110). Barriers for electrons missed by 0.34 on average, their changes were no better than predicting none, and the gaps weren't scored.", "properties": {"barrier for holes": {"bar": "missed, with values 0.38 eV off on average against a bar of 0.34, though its error in a change is 0.17 where predicting no change has 0.49", "least_change_taken_as_resolved": "0.65 eV"}}, "failed": {"barrier for electrons": "an error in a change of 0.34 eV, against a bar of 0.17 and 0.33 for predicting no change"}}, "limits": "The atoms are at rest and the interfaces abrupt. Each layer is taken as coherent and uniform, whether or not it could be grown so. This method's gaps are mostly too small, by up to about 0.3 eV in cubic III–V compounds, 0.5 in cubic II–VI ones and 0.9 in ZnO, so it can close a narrow gap that is really open. Real interfaces between families mix and dope each other, which is left out. Against the centre of the top levels in cells of 256 atoms, in r²SCAN without spin–orbit coupling, an alloy's valence edge was mostly within 0.04 eV, but up to 0.12 too low in alloys of very unlike anions, whose highest, partly localised level lay up to 0.18 above it. The small cell also mixes the valleys, so the conduction edge can lie 0.3 eV above the cell's lowest level, and is then uncertain by about 0.1.", "definition": "A barrier is the step in energy that a carrier meets in passing from the first layer into the second, as the mean of the superlattice's two interfaces. For electrons it is the second layer's conduction edge less the first's, and for holes the first layer's valence edge less the second's.", "barriers_eV": {"HSE06": {"electrons": 0.781, "holes": 1.438}, "HSE06 with spin–orbit coupling": {"electrons": 0.781, "holes": 1.431}}, "alignment_as_calculated": "of type I, with both carriers in the first layer", "first_layer": {"material": "InAs", "cell": "four atoms", "unstrained_a_by_Vegards_law_A": 6.086, "mean_strain_in_plane_percent": -1.04, "strain_along_growth_axis_percent": 0.79, "mean_tensile_stress_in_plane_GPa": -1.2, "mean_bond_lengths_A": {"In–As": 2.624}, "band_gap_eV": {"HSE06": 0.432, "HSE06 with spin–orbit coupling": 0.34}, "HSE06_valleys_above_conduction_edge_eV": {"Γ": [-0.0], "L": [1.23, 1.23, 1.07, 1.07], "X": [1.66, 1.66, 1.58], "Δ": [1.73, 1.73, 1.65]}, "r2SCAN_splitting_of_top_two_valence_bands_eV": 0.066, "structure_before_relaxing": {"cell_A": [[4.259, 0.0, 0.0], [0.0, 6.023, 0.0], [0.0, 0.0, 4.33]], "symbols": ["In", "As", "In", "As"], "positions_A": [[0.0, 0.0, 1.083], [0.0, 1.506, 3.248], [2.129, 3.012, 3.248], [2.129, 4.517, 1.083]]}, "structure_after_relaxing": {"cell_A": [[4.259, 0.0, 0.0], [0.0, 6.023, 0.0], [0.0, 0.0, 4.337]], "symbols": ["In", "As", "In", "As"], "positions_A": [[-0.0, 0.01, 1.084], [0.0, 1.496, 3.253], [2.129, 3.021, 3.253], [2.129, 4.508, 1.084]]}}, "second_layer": {"material": "Cd0.375Mg0.625Se", "cell": "one special quasirandom structure of 32 atoms", "unstrained_a_by_Vegards_law_A": 6.002, "mean_strain_in_plane_percent": 0.35, "strain_along_growth_axis_percent": -0.4, "mean_tensile_stress_in_plane_GPa": 0.3, "mean_bond_lengths_A": {"Cd–Se": 2.65, "Mg–Se": 2.574}, "band_gap_eV": {"HSE06": 2.651, "HSE06 with spin–orbit coupling": 2.553}, "HSE06_valleys_above_conduction_edge_eV": {"Γ": [0.0], "X": [1.45, 1.45, 1.45], "L": [1.58, 1.58, 1.65, 1.65], "Δ": [1.6, 1.6, 1.6]}, "splitting_of_top_two_valence_bands_from_its_parents_under_this_strain_eV": 0.024, "small_cells_own_highest_level_above_the_valence_edge_eV": 0.039, "structure_before_relaxing": {"cell_A": [[8.518, 0.0, 0.0], [0.0, 12.046, 0.0], [0.0, 0.0, 8.47]], "symbols": ["Cd", "Se", "Cd", "Se", "Mg", "Se", "Cd", "Se", "Cd", "Se", "Mg", "Se", "Cd", "Se", "Mg", "Se", "Mg", "Se", "Mg", "Se", "Mg", "Se", "Mg", "Se", "Cd", "Se", "Mg", "Se", "Mg", "Se", "Mg", "Se"], "positions_A": [[0.0, 0.0, 1.059], [0.0, 1.506, 3.176], [2.129, 3.012, 3.176], [2.129, 4.517, 1.059], [0.0, 0.0, 5.294], [0.0, 1.506, 7.412], [2.129, 3.012, 7.412], [2.129, 4.517, 5.294], [0.0, 6.023, 1.059], [0.0, 7.529, 3.176], [2.129, 9.034, 3.176], [2.129, 10.54, 1.059], [0.0, 6.023, 5.294], [0.0, 7.529, 7.412], [2.129, 9.034, 7.412], [2.129, 10.54, 5.294], [4.259, 0.0, 1.059], [4.259, 1.506, 3.176], [6.388, 3.012, 3.176], [6.388, 4.517, 1.059], [4.259, 0.0, 5.294], [4.259, 1.506, 7.412], [6.388, 3.012, 7.412], [6.388, 4.517, 5.294], [4.259, 6.023, 1.059], [4.259, 7.529, 3.176], [6.388, 9.034, 3.176], [6.388, 10.54, 1.059], [4.259, 6.023, 5.294], [4.259, 7.529, 7.412], [6.388, 9.034, 7.412], [6.388, 10.54, 5.294]]}, "structure_after_relaxing": {"cell_A": [[8.518, 0.0, 0.0], [0.0, 12.046, 0.0], [0.0, 0.0, 8.454]], "symbols": ["Cd", "Se", "Cd", "Se", "Mg", "Se", "Cd", "Se", "Cd", "Se", "Mg", "Se", "Cd", "Se", "Mg", "Se", "Mg", "Se", "Mg", "Se", "Mg", "Se", "Mg", "Se", "Cd", "Se", "Mg", "Se", "Mg", "Se", "Mg", "Se"], "positions_A": [[-0.015, -0.039, 1.055], [-0.046, 1.483, 3.227], [2.149, 2.962, 3.186], [2.13, 4.525, 1.057], [-0.005, -0.051, 5.286], [-0.056, 1.488, 7.341], [2.139, 2.966, 7.381], [2.177, 4.574, 5.282], [-0.028, 6.051, 1.056], [-0.003, 7.642, 3.173], [2.147, 9.057, 3.189], [2.186, 10.515, 1.064], [-0.025, 6.041, 5.287], [-0.008, 7.647, 7.398], [2.149, 9.057, 7.398], [2.134, 10.557, 5.292], [4.262, -0.009, 1.053], [4.321, 1.442, 3.175], [6.386, 2.985, 3.184], [6.388, 4.436, 1.058], [4.261, -0.028, 5.288], [4.314, 1.448, 7.394], [6.375, 2.994, 7.383], [6.339, 4.483, 5.281], [4.287, 6.06, 1.052], [4.266, 7.583, 3.225], [6.374, 9.059, 3.184], [6.32, 10.493, 1.054], [4.286, 6.031, 5.272], [4.263, 7.578, 7.33], [6.364, 9.062, 7.377], [6.382, 10.549, 5.281]]}}, "superlattice_before_relaxing": {"cell_A": [[8.518, 0.0, 0.0], [0.0, 12.046, 0.0], [0.0, 0.0, 34.257]], "symbols": ["In", "As", "In", "As", "In", "As", "In", "As", "In", "As", "In", "As", "In", "As", "In", "As", "In", "As", "In", "As", "In", "As", "In", "As", "In", "As", "In", "As", "In", "As", "In", "As", "In", "As", "In", "As", "In", "As", "In", "As", "In", "As", "In", "As", "In", "As", "In", "As", "In", "As", "In", "As", "In", "As", "In", "As", "In", "As", "In", "As", "In", "As", "In", "As", "Cd", "Se", "Cd", "Se", "Mg", "Se", "Cd", "Se", "Cd", "Se", "Mg", "Se", "Cd", "Se", "Mg", "Se", "Mg", "Se", "Mg", "Se", "Mg", "Se", "Mg", "Se", "Cd", "Se", "Mg", "Se", "Mg", "Se", "Mg", "Se", "Cd", "Se", "Cd", "Se", "Mg", "Se", "Cd", "Se", "Cd", "Se", "Mg", "Se", "Cd", "Se", "Mg", "Se", "Mg", "Se", "Mg", "Se", "Mg", "Se", "Mg", "Se", "Cd", "Se", "Mg", "Se", "Mg", "Se", "Mg", "Se"], "positions_A": [[0.0, 0.01, 1.084], [0.0, 1.496, 3.253], [2.129, 3.021, 3.253], [2.129, 4.508, 1.084], [0.0, 0.01, 5.422], [0.0, 1.496, 7.59], [2.129, 3.021, 7.59], [2.129, 4.508, 5.422], [0.0, 0.01, 9.759], [0.0, 1.496, 11.927], [2.129, 3.021, 11.927], [2.129, 4.508, 9.759], [0.0, 0.01, 14.096], [0.0, 1.496, 16.265], [2.129, 3.021, 16.265], [2.129, 4.508, 14.096], [0.0, 6.033, 1.084], [0.0, 7.519, 3.253], [2.129, 9.044, 3.253], [2.129, 10.531, 1.084], [0.0, 6.033, 5.422], [0.0, 7.519, 7.59], [2.129, 9.044, 7.59], [2.129, 10.531, 5.422], [0.0, 6.033, 9.759], [0.0, 7.519, 11.927], [2.129, 9.044, 11.927], [2.129, 10.531, 9.759], [0.0, 6.033, 14.096], [0.0, 7.519, 16.265], [2.129, 9.044, 16.265], [2.129, 10.531, 14.096], [4.259, 0.01, 1.084], [4.259, 1.496, 3.253], [6.388, 3.021, 3.253], [6.388, 4.508, 1.084], [4.259, 0.01, 5.422], [4.259, 1.496, 7.59], [6.388, 3.021, 7.59], [6.388, 4.508, 5.422], [4.259, 0.01, 9.759], [4.259, 1.496, 11.927], [6.388, 3.021, 11.927], [6.388, 4.508, 9.759], [4.259, 0.01, 14.096], [4.259, 1.496, 16.265], [6.388, 3.021, 16.265], [6.388, 4.508, 14.096], [4.259, 6.033, 1.084], [4.259, 7.519, 3.253], [6.388, 9.044, 3.253], [6.388, 10.531, 1.084], [4.259, 6.033, 5.422], [4.259, 7.519, 7.59], [6.388, 9.044, 7.59], [6.388, 10.531, 5.422], [4.259, 6.033, 9.759], [4.259, 7.519, 11.927], [6.388, 9.044, 11.927], [6.388, 10.531, 9.759], [4.259, 6.033, 14.096], [4.259, 7.519, 16.265], [6.388, 9.044, 16.265], [6.388, 10.531, 14.096], [8.503, 12.007, 18.404], [8.471, 1.483, 20.576], [2.149, 2.962, 20.535], [2.13, 4.525, 18.406], [8.513, 11.995, 22.635], [8.462, 1.488, 24.69], [2.139, 2.966, 24.73], [2.177, 4.574, 22.631], [8.49, 6.051, 18.405], [8.514, 7.642, 20.522], [2.147, 9.057, 20.538], [2.186, 10.515, 18.413], [8.492, 6.041, 22.636], [8.51, 7.647, 24.747], [2.149, 9.057, 24.747], [2.134, 10.557, 22.642], [4.262, 12.037, 18.402], [4.321, 1.442, 20.524], [6.386, 2.985, 20.533], [6.388, 4.436, 18.408], [4.261, 12.018, 22.638], [4.314, 1.448, 24.743], [6.375, 2.994, 24.732], [6.339, 4.483, 22.63], [4.287, 6.06, 18.401], [4.266, 7.583, 20.574], [6.374, 9.059, 20.533], [6.32, 10.493, 18.403], [4.286, 6.031, 22.621], [4.263, 7.578, 24.679], [6.364, 9.062, 24.726], [6.382, 10.549, 22.63], [8.503, 12.007, 26.858], [8.471, 1.483, 29.03], [2.149, 2.962, 28.989], [2.13, 4.525, 26.86], [8.513, 11.995, 31.089], [8.462, 1.488, 33.144], [2.139, 2.966, 33.184], [2.177, 4.574, 31.085], [8.49, 6.051, 26.859], [8.514, 7.642, 28.976], [2.147, 9.057, 28.992], [2.186, 10.515, 26.867], [8.492, 6.041, 31.09], [8.51, 7.647, 33.201], [2.149, 9.057, 33.201], [2.134, 10.557, 31.096], [4.262, 12.037, 26.856], [4.321, 1.442, 28.978], [6.386, 2.985, 28.987], [6.388, 4.436, 26.862], [4.261, 12.018, 31.092], [4.314, 1.448, 33.197], [6.375, 2.994, 33.186], [6.339, 4.483, 31.084], [4.287, 6.06, 26.855], [4.266, 7.583, 29.028], [6.374, 9.059, 28.987], [6.32, 10.493, 26.857], [4.286, 6.031, 31.075], [4.263, 7.578, 33.133], [6.364, 9.062, 33.18], [6.382, 10.549, 31.084]]}, "superlattice_after_relaxing": {"cell_A": [[8.518, 0.0, 0.0], [0.0, 12.046, 0.0], [0.0, 0.0, 34.257]], "symbols": ["In", "As", "In", "As", "In", "As", "In", "As", "In", "As", "In", "As", "In", "As", "In", "As", "In", "As", "In", "As", "In", "As", "In", "As", "In", "As", "In", "As", "In", "As", "In", "As", "In", "As", "In", "As", "In", "As", "In", "As", "In", "As", "In", "As", "In", "As", "In", "As", "In", "As", "In", "As", "In", "As", "In", "As", "In", "As", "In", "As", "In", "As", "In", "As", "Cd", "Se", "Cd", "Se", "Mg", "Se", "Cd", "Se", "Cd", "Se", "Mg", "Se", "Cd", "Se", "Mg", "Se", "Mg", "Se", "Mg", "Se", "Mg", "Se", "Mg", "Se", "Cd", "Se", "Mg", "Se", "Mg", "Se", "Mg", "Se", "Cd", "Se", "Cd", "Se", "Mg", "Se", "Cd", "Se", "Cd", "Se", "Mg", "Se", "Cd", "Se", "Mg", "Se", "Mg", "Se", "Mg", "Se", "Mg", "Se", "Mg", "Se", "Cd", "Se", "Mg", "Se", "Mg", "Se", "Mg", "Se"], "positions_A": [[-0.005, -0.03, 1.16], [-0.003, 1.582, 3.229], [2.129, 3.109, 3.247], [2.129, 4.564, 1.072], [0.0, 0.092, 5.399], [0.0, 1.572, 7.573], [2.13, 3.096, 7.588], [2.129, 4.583, 5.423], [-0.001, 0.085, 9.741], [0.0, 1.575, 11.908], [2.129, 3.102, 11.92], [2.129, 4.588, 9.752], [0.001, 0.105, 14.086], [0.001, 1.534, 16.277], [2.153, 2.998, 16.172], [2.13, 4.591, 14.09], [-0.025, 6.026, 1.181], [-0.002, 7.616, 3.259], [2.13, 9.149, 3.21], [2.132, 10.533, 0.987], [-0.001, 6.11, 5.413], [-0.0, 7.6, 7.579], [2.13, 9.124, 7.575], [2.13, 10.609, 5.402], [-0.001, 6.111, 9.744], [-0.001, 7.595, 11.915], [2.13, 9.122, 11.926], [2.129, 10.606, 9.751], [-0.001, 6.12, 14.091], [-0.003, 7.573, 16.269], [2.135, 9.053, 16.184], [2.134, 10.628, 14.088], [4.265, -0.026, 1.166], [4.262, 1.586, 3.234], [6.39, 3.124, 3.208], [6.391, 4.502, 0.975], [4.259, 0.093, 5.403], [4.259, 1.572, 7.58], [6.388, 3.097, 7.578], [6.389, 4.58, 5.403], [4.259, 0.086, 9.751], [4.258, 1.576, 11.921], [6.388, 3.102, 11.928], [6.388, 4.584, 9.751], [4.257, 0.123, 14.113], [4.256, 1.476, 16.354], [6.364, 2.997, 16.196], [6.386, 4.589, 14.107], [4.285, 6.023, 1.165], [4.261, 7.614, 3.245], [6.388, 9.148, 3.23], [6.386, 10.52, 1.005], [4.26, 6.109, 5.403], [4.259, 7.597, 7.572], [6.387, 9.124, 7.579], [6.388, 10.613, 5.413], [4.26, 6.111, 9.74], [4.259, 7.595, 11.91], [6.387, 9.123, 11.923], [6.388, 10.606, 9.752], [4.258, 6.118, 14.084], [4.261, 7.556, 16.271], [6.382, 9.056, 16.167], [6.383, 10.634, 14.079], [8.51, 12.038, 18.372], [8.461, 1.415, 20.624], [2.144, 2.878, 20.542], [2.132, 4.452, 18.405], [8.512, 11.923, 22.664], [8.46, 1.422, 24.709], [2.145, 2.897, 24.73], [2.184, 4.509, 22.629], [8.5, 6.035, 18.365], [8.515, 7.568, 20.54], [2.144, 8.969, 20.571], [2.172, 10.47, 18.464], [8.492, 5.97, 22.652], [8.513, 7.581, 24.761], [2.147, 8.99, 24.744], [2.136, 10.492, 22.651], [4.26, 11.987, 18.437], [4.323, 1.364, 20.569], [6.379, 2.905, 20.575], [6.386, 4.404, 18.48], [4.27, 11.938, 22.667], [4.322, 1.375, 24.762], [6.376, 2.926, 24.742], [6.328, 4.423, 22.652], [4.277, 6.048, 18.39], [4.263, 7.517, 20.616], [6.375, 8.971, 20.557], [6.34, 10.462, 18.447], [4.282, 5.976, 22.657], [4.262, 7.521, 24.705], [6.37, 8.989, 24.739], [6.387, 10.472, 22.642], [8.503, 11.94, 26.878], [8.461, 1.415, 29.056], [2.147, 2.887, 28.992], [2.131, 4.455, 26.865], [8.515, 11.92, 31.103], [8.475, 1.43, 33.16], [2.133, 2.988, 33.265], [2.182, 4.504, 31.08], [8.493, 5.986, 26.874], [8.512, 7.582, 28.993], [2.146, 8.988, 28.978], [2.188, 10.445, 26.863], [8.493, 5.956, 31.088], [8.515, 7.552, 33.228], [2.145, 8.993, 33.167], [2.134, 10.485, 31.068], [4.264, 11.961, 26.869], [4.323, 1.366, 28.986], [6.377, 2.916, 28.975], [6.387, 4.371, 26.863], [4.266, 11.93, 31.083], [4.305, 1.423, 33.155], [6.387, 2.949, 33.16], [6.328, 4.42, 31.053], [4.284, 5.996, 26.877], [4.263, 7.523, 29.054], [6.37, 8.991, 28.983], [6.319, 10.423, 26.862], [4.278, 5.963, 31.089], [4.263, 7.502, 33.166], [6.374, 8.996, 33.178], [6.387, 10.47, 31.078]]}, "run_times": ["r²SCAN+rVV10 relaxation of a strained layer in VASP, 2 runs (4 to 32 atoms): 156 to 2,664 s each on 16 vCPUs (AMD EPYC).", "r²SCAN and HSE06 levels of a strained layer in VASP, 2 runs (4 to 32 atoms): 205 to 1,493 s each on 16 vCPUs (AMD EPYC).", "r²SCAN levels of a strained layer, without and with spin–orbit coupling, in VASP, 2 runs (4 to 32 atoms): 67 to 818 s each on 16 vCPUs (AMD EPYC).", "r²SCAN relaxation of the superlattice in VASP (128 atoms): 3,079 s on 60 vCPUs (AMD EPYC)."]}